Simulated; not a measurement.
{"material": "amorphous SiO₂/largely crystalline HfO₂ with an oxide layer of 75% Ca and 25% Sc", "family": "dipole layers between amorphous silica and largely crystalline hafnia", "design": {"dopant": "Ca", "codopant": "Sc", "share": 25}, "added_cations_1e14_per_cm2": {"Ca": 5.44, "Sc": 1.81}, "method": "Learned potentials made this structure. NEP89 quenched the two films, and PET-MAD relaxed them, and then, with every mass set to 25 u, melted the middle of the stack at 5000 K, held it at 3200 K for 4.5 ps, cooled it to 1400 K in 9 ps and then to 100 K, and relaxed it. r²SCAN at 500 eV (PAW, Γ point, dipole correction) then relaxed it for up to 12 steps, towards 0.12 eV/Å. Atoms tagged 0 stayed where the potentials put them, and those tagged 2 moved as one body. The undoped stacks' and crystalline oxides' values were calculated beforehand in the DFT code, with the same PAW files. A threshold shift is the vacuum step of a blank, which is the same stack with a layer of HfO₂, less this stack's.", "check_against_measurements": "This method missed its check: for six elements, differences between mean shifts were 0.32 V off, where 0.25 was allowed and predicting no change gives 0.44. That supports a large change's direction, and not its size. The other quantities are unchecked. No measured shift was compared for Ca. Measured with Sc alone, in other stacks: −0.05 V for a whole film of its oxide, with fixed charge taken out (Adachi et al., ECS Transactions 11(4), 157, 2007).", "limits": "There is no silicon channel, gate metal or fixed charge, and the layer was put at the interface by hand. The potentials have no explicit long-range electrostatics. PET-MAD's energies favour large dipoles more than r²SCAN's do, so it probably exaggerates differences between layers. The slab's free faces can set its gap. The melt's height is fixed by an assumed volume for each oxide, which the added thickness mostly repeats.", "note": "This is one small glass. Its step scatters from glass to glass by 0.6 to 1.2 V, depending on the layer, so only the mean of many is a prediction. A state's shares are as the DFT code divides it among the atoms, and another division would give other shares.", "zero_of_the_shifts": "The blank only adds HfO₂ to HfO₂, which should shift nothing, yet its vacuum step lies 0.26 ± 0.05 V from that of the stack with no layer, for an unknown cause. So the zero of these shifts is unsure by about that much, and those from the blank were mostly more negative than the measured ones.", "threshold_shift_of_all_cells_V": {"mean": -0.64, "standard_error": 0.078, "cells": 128, "mean_from_the_stack_with_no_layer": -0.376}, "r2SCAN": {"vacuum_step_hafnia_less_silica_eV": 0.17, "slab_gap_eV": 4.029, "highest_filled_state_shares": {"O": 0.94, "Si": 0.0, "Hf": 0.05, "Ca": 0.01, "Sc": 0.01}, "lowest_empty_state_shares": {"O": 0.66, "Si": 0.28, "Hf": 0.0, "Ca": 0.05, "Sc": 0.01}, "threshold_shift_V": -1.587, "largest_force_left_eV_per_angstrom": 0.101, "dopants": {"Ca": {"effective_coordination_number": 4.28, "oxygen_bond_angstrom": 2.313, "share_of_its_oxygens_on_Si": 0.57, "share_of_its_oxygens_on_Hf": 0.48}, "Sc": {"effective_coordination_number": 4.99, "oxygen_bond_angstrom": 2.097, "share_of_its_oxygens_on_Si": 0.27, "share_of_its_oxygens_on_Hf": 0.91}}, "Si_O_Si_bridges": 43, "oxygens_on_one_Si": 10, "O_O_bonds": 0}, "structure_from_the_learned_potentials": {"cell_angstrom": [10.5, 10.5, 29.0], "elements": "O O O O O O Si O O O O O Si Si O O Si O O Si O O Si Si O O O Si O Si Si O O O O O Si O O O Si O O Si Si Si O Si Si Si Si Si O O Si Si O O O O O Si O O Si O O O O O O O Hf O Hf Hf O Hf Hf Hf O Hf O O O O O O O Hf Hf O Hf Hf O O O O Hf O O O Hf O O O O Hf O O O O O Hf O O O Hf Hf Hf O Hf O O O Hf Hf O O O O O O O O O O Hf Hf O O O Hf O Ca Sc Ca O O Sc Ca O Ca O Ca Ca O O O O O", "tags": "11011101000011110100001111110101011001101010001011111001111110011000000121112121222212212121211121221121211211122111211112222122112212222121112211111111111111111", "positions_angstrom": [[6.534, 4.184, 10.869], [9.696, 7.676, 14.592], [5.738, 10.232, 6.441], [3.546, 0.527, 13.438], [3.191, 8.633, 12.456], [4.006, 0.17, 10.862], [6.43, 6.566, 7.669], [10.252, 5.175, 13.943], [1.25, 0.537, 7.554], [0.655, 1.933, 5.434], [3.642, 8.702, 6.879], [6.142, 5.999, 9.191], [10.18, 6.233, 15.193], [5.227, 6.988, 10.17], [10.047, 1.377, 9.322], [3.786, 2.982, 14.624], [0.728, 7.141, 8.07], [2.328, 1.953, 9.53], [9.621, 7.134, 5.524], [8.644, 1.46, 8.408], [10.139, 5.967, 7.828], [3.02, 0.403, 5.761], [4.001, 7.307, 12.984], [7.233, 2.146, 13.124], [5.918, 1.557, 13.899], [3.286, 6.379, 17.877], [8.948, 7.063, 10.646], [10.416, 4.497, 12.492], [0.461, 9.756, 5.328], [4.357, 1.988, 13.452], [0.999, 1.764, 8.591], [4.491, 6.477, 11.551], [2.16, 6.698, 7.418], [0.912, 7.388, 9.656], [5.064, 2.308, 9.644], [4.944, 6.432, 6.955], [1.363, 0.512, 5.938], [7.661, 2.488, 9.178], [8.68, 1.823, 13.635], [7.773, 0.113, 8.182], [3.837, 1.231, 9.657], [8.379, 9.39, 6.012], [1.528, 0.107, 11.623], [7.14, 9.61, 7.069], [4.124, 10.233, 6.819], [3.674, 7.267, 7.59], [1.12, 6.267, 15.945], [10.28, 2.947, 6.419], [0.064, 7.039, 10.976], [7.709, 7.568, 11.592], [9.799, 8.704, 13.339], [6.499, 2.656, 10.297], [0.64, 5.581, 11.457], [0.056, 8.493, 7.475], [9.87, 8.713, 6.022], [2.971, 10.219, 12.057], [8.274, 8.678, 12.621], [0.273, 8.038, 12.206], [8.962, 4.253, 11.803], [0.865, 3.227, 12.473], [7.051, 1.746, 11.542], [9.252, 5.818, 6.471], [8.962, 2.128, 6.957], [6.382, 8.019, 10.759], [7.428, 4.661, 12.127], [9.746, 4.379, 5.828], [3.961, 7.389, 9.185], [6.796, 8.162, 7.732], [7.65, 5.815, 6.877], [4.055, 0.388, 8.312], [0.745, 3.134, 7.734], [10.258, 10.14, 13.74], [5.13, 6.592, 22.141], [1.837, 4.042, 19.415], [5.126, 0.288, 18.344], [8.576, 5.807, 18.101], [5.129, 2.708, 23.615], [6.812, 8.254, 19.486], [3.379, 4.004, 23.245], [1.56, 0.211, 18.259], [1.63, 2.708, 23.617], [6.881, 9.255, 23.242], [10.38, 0.225, 21.856], [6.879, 2.754, 21.66], [6.816, 9.623, 17.955], [5.132, 7.96, 23.612], [5.129, 10.4, 23.667], [1.935, 0.755, 16.185], [3.377, 2.753, 21.66], [1.354, 5.579, 18.122], [3.38, 9.254, 23.242], [6.813, 6.931, 17.81], [6.877, 4.004, 23.244], [0.051, 2.818, 19.539], [5.024, 9.306, 19.762], [4.453, 3.512, 17.684], [3.38, 0.226, 21.853], [4.225, 2.762, 12.087], [8.627, 6.59, 22.142], [10.383, 8.005, 21.656], [8.369, 0.955, 16.362], [5.093, 1.566, 20.059], [10.38, 9.252, 23.244], [1.542, 1.489, 20.049], [3.381, 5.477, 21.855], [10.318, 6.972, 18.05], [10.029, 4.448, 18.464], [1.629, 6.59, 22.14], [8.699, 1.857, 19.903], [0.029, 1.657, 17.944], [5.108, 5.551, 16.08], [8.63, 7.959, 23.613], [8.629, 10.401, 23.672], [5.273, 5.422, 18.182], [10.289, 9.678, 17.96], [6.965, 3.788, 13.406], [10.38, 2.752, 21.662], [8.535, 0.421, 18.224], [10.318, 8.312, 19.537], [3.559, 3.002, 19.61], [4.81, 0.906, 16.342], [5.131, 1.341, 22.142], [3.381, 8.003, 21.658], [1.629, 5.15, 23.668], [5.129, 5.15, 23.669], [3.209, 2.337, 16.453], [1.629, 1.34, 22.144], [8.631, 2.71, 23.617], [7.149, 4.361, 18.215], [5.099, 4.244, 19.927], [8.626, 5.15, 23.671], [6.878, 5.476, 21.855], [1.626, 6.754, 19.91], [6.883, 8.005, 21.657], [1.629, 7.959, 23.611], [6.882, 0.228, 21.854], [1.63, 10.4, 23.67], [3.357, 8.043, 19.402], [10.378, 4.004, 23.246], [8.559, 9.363, 19.784], [5.118, 6.824, 19.841], [8.523, 6.777, 19.944], [8.631, 1.342, 22.145], [10.377, 5.476, 21.857], [2.872, 4.425, 11.981], [3.178, 5.47, 15.602], [6.716, 6.84, 15.282], [3.26, 1.427, 18.332], [6.733, 1.594, 18.22], [6.716, 2.941, 19.645], [6.641, 2.337, 16.145], [3.38, 9.344, 17.752], [10.253, 1.221, 11.972], [5.021, 7.838, 14.11], [3.668, 9.695, 15.425], [10.222, 1.165, 15.35], [1.661, 9.264, 19.702], [2.114, 4.058, 16.619], [8.843, 5.81, 16.047], [7.284, 6.24, 12.499], [3.093, 6.097, 13.626]]}, "structure_after_r2SCAN": {"cell_angstrom": [10.5, 10.5, 29.0], "elements": "O O O O O O Si O O O O O Si Si O O Si O O Si O O Si Si O O O Si O Si Si O O O O O Si O O O Si O O Si Si Si O Si Si Si Si Si O O Si Si O O O O O Si O O Si O O O O O O O Hf O Hf Hf O Hf Hf Hf O Hf O O O O O O O Hf Hf O Hf Hf O O O O Hf O O O Hf O O O O Hf O O O O O Hf O O O Hf Hf Hf O Hf O O O Hf Hf O O O O O O O O O O Hf Hf O O O Hf O Ca Sc Ca O O Sc Ca O Ca O Ca Ca O O O O O", "tags": "11011101000011110100001111110101011001101010001011111001111110011000000121112121222212212121211121221121211211122111211112222122112212222121112211111111111111111", "positions_angstrom": [[6.337, 4.061, 10.822], [9.611, 7.421, 14.673], [5.738, 10.232, 6.441], [3.299, 0.141, 13.322], [2.96, 8.278, 12.299], [3.847, -0.104, 10.777], [6.43, 6.566, 7.669], [9.925, 5.009, 13.705], [1.25, 0.537, 7.554], [0.655, 1.933, 5.434], [3.642, 8.702, 6.879], [6.142, 5.999, 9.191], [9.847, 5.86, 15.102], [5.164, 6.894, 10.183], [10.039, 1.379, 9.301], [3.381, 2.531, 14.55], [0.728, 7.141, 8.07], [2.299, 1.932, 9.562], [9.621, 7.134, 5.524], [8.644, 1.46, 8.408], [10.139, 5.967, 7.828], [3.02, 0.403, 5.761], [3.697, 6.904, 12.858], [7.002, 1.949, 13.086], [5.636, 1.35, 13.776], [2.815, 5.582, 17.824], [8.821, 6.983, 10.59], [10.214, 4.299, 12.305], [0.461, 9.756, 5.328], [4.038, 1.633, 13.348], [0.999, 1.764, 8.591], [4.377, 6.218, 11.45], [2.16, 6.698, 7.418], [0.839, 7.351, 9.67], [4.996, 2.189, 9.644], [4.944, 6.432, 6.955], [1.363, 0.512, 5.938], [7.622, 2.462, 9.156], [8.411, 1.556, 13.658], [7.773, 0.113, 8.182], [3.775, 1.117, 9.722], [8.379, 9.39, 6.012], [1.337, -0.2, 11.433], [7.14, 9.61, 7.069], [4.124, 10.233, 6.819], [3.674, 7.267, 7.59], [0.779, 5.631, 15.835], [10.28, 2.947, 6.419], [-0.067, 6.89, 10.928], [7.603, 7.405, 11.608], [9.677, 8.425, 13.397], [6.432, 2.546, 10.25], [0.43, 5.36, 11.241], [0.056, 8.493, 7.475], [9.87, 8.713, 6.022], [2.763, 9.877, 11.912], [8.166, 8.462, 12.679], [0.142, 7.726, 12.27], [8.763, 4.0, 11.635], [0.681, 3.04, 12.31], [6.912, 1.597, 11.483], [9.252, 5.818, 6.471], [8.962, 2.128, 6.957], [6.257, 7.925, 10.849], [7.277, 4.474, 12.067], [9.746, 4.379, 5.828], [3.961, 7.389, 9.185], [6.796, 8.162, 7.732], [7.65, 5.815, 6.877], [4.055, 0.388, 8.312], [0.745, 3.134, 7.734], [10.162, 9.878, 13.718], [4.595, 5.71, 21.967], [1.331, 3.192, 19.229], [4.578, -0.538, 18.181], [8.106, 5.017, 17.89], [4.594, 1.826, 23.44], [6.292, 7.418, 19.337], [2.844, 3.122, 23.07], [1.066, -0.592, 18.098], [1.095, 1.826, 23.443], [6.346, 8.373, 23.068], [9.845, -0.657, 21.682], [6.344, 1.872, 21.486], [6.276, 8.786, 17.771], [4.597, 7.078, 23.438], [4.594, 9.518, 23.492], [1.464, 0.044, 16.029], [2.842, 1.871, 21.486], [0.888, 4.768, 17.954], [2.845, 8.372, 23.068], [6.316, 6.12, 17.657], [6.342, 3.122, 23.07], [-0.456, 2.0, 19.363], [4.504, 8.482, 19.601], [3.97, 2.754, 17.513], [2.845, -0.656, 21.678], [3.878, 2.39, 11.972], [8.092, 5.708, 21.968], [9.848, 7.123, 21.482], [7.869, 0.158, 16.218], [4.564, 0.741, 19.886], [9.845, 8.37, 23.069], [0.981, 0.615, 19.873], [2.846, 4.595, 21.681], [9.849, 6.17, 17.9], [9.525, 3.63, 18.246], [1.094, 5.708, 21.966], [8.187, 1.012, 19.708], [-0.441, 0.891, 17.749], [4.573, 4.915, 15.922], [8.095, 7.077, 23.439], [8.094, 9.519, 23.497], [4.772, 4.643, 18.023], [9.783, 8.898, 17.852], [6.782, 3.593, 13.328], [9.845, 1.87, 21.488], [7.99, -0.435, 18.063], [9.826, 7.489, 19.39], [3.083, 2.218, 19.475], [4.321, 0.198, 16.153], [4.596, 0.459, 21.968], [2.846, 7.121, 21.484], [1.094, 4.268, 23.493], [4.594, 4.268, 23.495], [2.734, 1.606, 16.304], [1.094, 0.458, 21.97], [8.096, 1.828, 23.443], [6.666, 3.53, 17.95], [4.633, 3.435, 19.764], [8.091, 4.268, 23.496], [6.343, 4.594, 21.68], [1.098, 5.916, 19.77], [6.348, 7.123, 21.483], [1.094, 7.077, 23.437], [6.347, -0.654, 21.68], [1.095, 9.518, 23.496], [2.842, 7.215, 19.253], [9.844, 3.122, 23.072], [8.027, 8.508, 19.623], [4.631, 5.994, 19.699], [8.002, 5.902, 19.749], [8.097, 0.46, 21.971], [9.842, 4.594, 21.682], [2.635, 4.104, 11.587], [2.725, 4.668, 15.311], [6.196, 6.302, 15.296], [2.745, 0.684, 18.163], [6.203, 0.749, 18.087], [6.234, 2.125, 19.473], [6.165, 1.624, 16.115], [2.877, 8.589, 17.585], [10.137, 0.964, 12.053], [4.617, 7.397, 14.075], [3.13, 9.05, 15.226], [9.761, 0.751, 15.426], [1.168, 8.429, 19.525], [1.603, 3.316, 16.43], [8.452, 5.378, 15.833], [7.176, 6.044, 12.446], [2.781, 5.637, 13.357]]}, "run_times": ["melt and quench of 2 cells with the learned potential PET-MAD, 64 runs (161 atoms): 2,062 to 7,058 s each on 4 vCPUs (AMD EPYC, Intel Xeon).", "r²SCAN relaxation, 128 runs (161 atoms): 92 to 856 s each on 16 vCPUs (AMD EPYC, Intel Xeon).", "HSE06 single point, 4 runs (161 atoms): 427 to 442 s each on 16 vCPUs (AMD EPYC)."]}